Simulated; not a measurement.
{"formula": "Cu3Ag2Au2", "space_group": "C2/m", "property": "electric field gradients and quadrupole couplings", "method": {"name": "r²SCAN", "program": "dft", "known_error": "These runs use's own PAW data, which differ from the ground state's."}, "notes": ["The gradients are for atoms at rest. Vzz is the tensor's principal value of largest size. A coupling is the size of eQVzz/h, for the isotope's tabulated quadrupole moment Q (Stone, IAEA, INDC(NDS)-0833, 2021). A site's number counts its element's sites in the structure's order.", "Spin–orbit coupling is left out, which can move the gradients at and beside Au. In our tests it moved some heavy elements' by next to nothing, and Bi's in Bi₂Se₃ by over half."], "caution": "Some of these results are doubtful; see the notes after them.", "structure": {"cell": {"a": 8.761, "b": 3.931, "c": 6.117, "beta": 96.17}, "sites": [["Cu", "2a", 0, 0, 0], ["Cu", "4i", 0.2756, 0, 0.8674], ["Ag", "4i", 0.1448, 0, 0.4202], ["Au", "4i", 0.4309, 0, 0.2549]], "relaxed_in": "r²SCAN", "starting_structure": "a calculated one from the Alexandria database"}, "values": {"sites": {"Cu1": {"Vzz_1e21_V_per_m2": 1.93, "asymmetry": 0.2, "isotope": "63Cu", "quadrupole_coupling_size_MHz": 10.3, "highest_NQR_line_MHz": 5.17}, "Cu2": {"Vzz_1e21_V_per_m2": -0.95, "asymmetry": 0.51, "isotope": "63Cu", "quadrupole_coupling_size_MHz": 5.03, "highest_NQR_line_MHz": 2.62}, "Ag": {"Vzz_1e21_V_per_m2": -1.15, "asymmetry": 0.35}, "Au": {"Vzz_1e21_V_per_m2": 1.99, "asymmetry": 0.12, "Vzz_axis": "along c", "isotope": "197Au", "quadrupole_coupling_size_MHz": 26.4, "highest_NQR_line_MHz": 13.2}}}, "ground_state": {"method": "r²SCAN", "program": "dft", "energy_above_hull_meV_per_atom": 49, "magnetic_order": "none"}, "notes_on_the_results": {"notes": ["By Löwdin's projections in the DFT code, Au's d orbitals hold 9.78 electrons, and dxy + dx²−y² − (dxz + dyz)/2 − dz² is 0.00, with z along the axis of Vzz. These counts move charge from anions to cations, so they compare only between sites with like neighbours, and to about 0.03 electron. A positive imbalance makes Vzz more positive, but uneven p orbitals, which aren't counted, often outweigh it.", "The gradient at Au is less sure than the known error says. Those of linear gold(I) were 11 to 38% too small, and those of square-planar gold(III) up to 1.9 mm/s off, most of all where the measured one is near zero.", "At Cu1, Cu2 and Ag, a coarser mesh of k-points may change the gradient by up to a quarter, or by 0.04 × 10²¹ V/m² where it is small."]}, "run_times": {"this_property": ["r²SCAN single point with electric field gradients (7 atoms, 4,200 k-points): 31 s on 16 vCPUs (Intel Xeon).", "r²SCAN single point with electric field gradients on a coarser k-mesh as a check (7 atoms, 1,944 k-points): 2.3 min on 4 vCPUs (Intel Xeon).", "r²SCAN single point (7 atoms, 864 k-points): 18 s on 16 vCPUs (AMD EPYC).", "Together these used 22 vCPU-minutes."]}}